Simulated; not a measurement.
{"formula": "LaPt3As", "space_group": "I4mm", "property": "band gap", "method": {"name": "HSE06, without phonons or spin–orbit coupling, but for the values that name the coupling", "program": "dft", "known_error": "In our tests HSE06 closed several narrow gaps, of up to 0.3 eV, and an optical one of 0.75 eV. A zero can also be false where the real crystal has a lower symmetry."}, "structure": {"cell": {"a": 4.131, "c": 11.286}, "sites": [["La", "2a", 0, 0, 0], ["Pt", "2a", 0, 0, 0.4181], ["Pt", "4b", 0, 0.5, 0.2514], ["As", "2a", 0, 0, 0.6307]], "relaxed_in": "r²SCAN", "starting_structure": "a calculated one from the Alexandria database"}, "values": {"band_gap_eV": 0.0, "band_gap_with_spin_orbit_eV": 0.0}, "ground_state": {"method": "r²SCAN", "program": "dft", "energy_above_hull_meV_per_atom": 70, "band_gap_eV": 0.0, "band_gap_with_spin_orbit_eV": 0.0, "magnetic_order": "none"}, "notes_on_the_results": {"notes": ["When HSE06 is made self-consistent with spin–orbit coupling, there is still no gap."]}, "run_times": {"this_property": ["HSE06 single point with band energies (5 atoms, 147 k-points, bands at 9 k-points): 20 s on 16 vCPUs (AMD EPYC).", "r²SCAN+SOC single point with band energies (5 atoms, 256 k-points, with a search for the band edges over many further k-points): 11 s on 16 vCPUs (AMD EPYC).", "HSE06+SOC single point with band energies (5 atoms, 147 k-points, bands at 3 k-points): 1.8 min on 16 vCPUs (AMD EPYC).", "Together these used 38 vCPU-minutes."]}}